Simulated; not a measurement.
{"material": "amorphous As₄₃S₅₇", "family": "infrared chalcogenide glasses", "design": {"base": "S", "second": "As", "second_percent": 43, "third": null, "third_percent": 0, "fourth": null, "fourth_percent": 0}, "nominal_atomic_percent": {"As": 43.0, "S": 57.0}, "method": "One cell of this glass, which learned potentials quenched from the melt and DFT then relaxed. One cell's values scatter about the glass's. The melts were cooled under a load, which was chosen to bring six trial glasses near their measured densities. So fast a quench leaves more disorder than a real glass has, and the composition may really crystallise or unmix. VASP then calculated the cells in r²SCAN+rVV10 at one k-point, without spin. A learned potential proposes how the ions follow a strain or a field, and directions in which it slides are pinned. That can leave one cell's modulus a fifth too high. The moduli are Voigt's averages, an upper bound. Neighbours are counted within 0.4 Å of the sum of their covalent radii but not across four-membered rings, and their means are over the atoms. The mean bond length averages each kind of bond's median. The formation energy is from the elements' crystals and molecules, with no correction. The electrons' responses are plain r²SCAN's. The spectrum is of independent electrons on a finer mesh, with the empty bands raised by HSE06's shift. Tauc's line is fitted where α is 100,000 to 400,000 per cm. The index is at 1550 nm, from that spectrum alone. The index leaves out the defects' absorption, below the Tauc gap or under 0.25 eV in r²SCAN. A nearly gapless cell's index can be a fifth from the others'.", "check_against_measurements": {"summary": "Against measurements on chalcogenide films and glasses, this method's mean error, and its root-mean-square error in a change, were: density 3% low and 4% (32 cases, and 1 with no value); Young's modulus 14% low and 20% (32 cases); index 7% high and 11% (18 cases); dielectric constant κ 4% high and 24% (8 cases, and 2 with no value); Tauc gap 22% low and 29% (27 cases). Over amorphous materials of all sorts, they were 1% high and 2% for 50 bond lengths, and 1% high and 13% for 53 coordination numbers. Between like materials the Tauc gap did no better than predicting no change. There were too few cases to judge dielectric constant κ. No formation energy or thermal conductivity was compared.", "properties": {"density": {"bar": "met", "least_change_taken_as_resolved": "10%"}, "Young's modulus": {"bar": "missed, with an error in a change of 20%, against a bar of 13% and 44% for predicting no change", "least_change_taken_as_resolved": "22%"}, "refractive index": {"bar": "missed, with an error in a change of 11%, against a bar of 3.5% and 22% for predicting no change", "least_change_taken_as_resolved": "13%"}, "mean bond length": {"bar": "missed, with an error in a change of 2.7% among films, against a bar of 2% and 22% for predicting no change", "least_change_taken_as_resolved": "4%"}, "mean coordination number": {"bar": "missed, with an error in a change of 13% (15% among films), against a bar of 10% and 69% for predicting no change", "least_change_taken_as_resolved": "17%"}}, "failed": {"Tauc gap, between like materials": "an error in a change of 29%, against a bar of 9% and 24% for predicting no change"}}, "atoms_in_the_cell": {"As": 44, "S": 58}, "density_g_per_cm3": 3.09, "youngs_modulus_gpa": 10.895, "mean_coordination": 2.431, "mean_bond_length_angstrom": 2.295, "formation_energy_ev_per_atom": -0.069, "bulk_modulus_gpa": 10.732, "shear_modulus_gpa": 4.093, "failures": [], "structure_from_the_learned_potential": {"cubic_cell_side_angstrom": 13.979, "positions_angstrom": {"As": [[13.596, 12.016, 7.748], [9.116, 11.339, 7.174], [3.023, 11.053, 10.73], [9.437, 11.889, 11.412], [5.9, 2.249, 6.419], [3.676, 6.345, 1.027], [2.058, 1.479, 12.431], [6.612, 3.17, 3.054], [5.768, 2.819, 10.563], [9.342, 3.329, 12.914], [3.469, 12.923, 0.141], [5.594, 9.945, 2.465], [5.894, 13.094, 0.652], [0.045, 13.923, 12.679], [11.033, 12.692, 0.625], [12.584, 3.84, 5.079], [11.819, 12.467, 5.26], [11.075, 7.236, 8.01], [7.043, 3.168, 13.771], [5.841, 10.306, 9.406], [12.772, 11.939, 10.123], [13.259, 3.079, 13.881], [1.759, 7.917, 12.643], [3.886, 7.694, 8.277], [1.357, 8.966, 6.585], [2.668, 4.638, 3.991], [10.44, 4.798, 0.629], [7.791, 6.476, 12.687], [1.394, 9.443, 1.444], [10.495, 8.329, 11.408], [9.227, 4.352, 5.192], [11.885, 9.37, 1.327], [0.038, 8.249, 3.815], [5.388, 6.831, 3.7], [0.873, 5.137, 8.239], [4.513, 5.242, 8.371], [7.029, 9.419, 5.566], [4.423, 11.859, 3.568], [11.869, 4.046, 9.753], [9.035, 5.793, 8.428], [3.775, 5.784, 10.69], [5.724, 13.962, 8.492], [0.952, 2.441, 2.425], [11.649, 1.707, 2.437]], "S": [[13.916, 7.319, 5.879], [12.055, 10.705, 6.735], [9.448, 6.775, 0.267], [3.861, 11.15, 8.59], [11.906, 8.934, 3.595], [4.809, 4.911, 4.801], [2.781, 4.09, 7.564], [1.348, 9.628, 9.983], [8.205, 8.236, 11.374], [1.111, 3.488, 12.66], [7.739, 1.893, 1.507], [12.305, 1.427, 12.632], [10.294, 3.913, 8.087], [10.85, 13.115, 10.064], [3.276, 7.445, 2.975], [6.505, 1.522, 12.276], [7.357, 1.843, 4.725], [5.756, 13.459, 2.836], [2.322, 2.388, 4.276], [12.665, 13.868, 6.877], [1.092, 10.113, 4.665], [10.227, 10.851, 1.681], [0.177, 9.174, 11.607], [11.197, 2.051, 4.626], [5.899, 6.289, 1.54], [13.619, 0.592, 2.708], [6.047, 8.251, 8.41], [4.216, 3.886, 11.848], [11.131, 5.542, 4.712], [9.246, 13.189, 13.259], [3.037, 1.139, 0.496], [8.115, 5.97, 6.364], [10.861, 10.363, 12.309], [7.584, 10.156, 3.506], [3.128, 4.294, 1.761], [6.235, 10.862, 0.549], [1.562, 5.861, 10.295], [8.826, 4.892, 11.41], [9.202, 9.269, 6.179], [13.528, 4.214, 3.052], [12.235, 4.964, 13.163], [2.698, 12.117, 2.108], [3.416, 8.095, 6.112], [4.721, 9.656, 11.307], [0.56, 7.461, 0.53], [8.141, 4.9, 3.272], [4.708, 0.308, 6.491], [0.311, 13.599, 10.447], [9.577, 12.713, 5.453], [12.331, 6.27, 9.652], [6.84, 11.43, 6.675], [4.323, 1.272, 9.745], [10.299, 13.881, 2.42], [2.814, 9.671, 13.653], [7.385, 1.475, 7.961], [13.729, 3.212, 8.714], [10.675, 9.076, 9.284], [13.616, 10.841, 1.042]]}}, "structure_relaxed_by_dft": {"cubic_cell_side_angstrom": 14.046, "positions_angstrom": {"As": [[13.629, 12.061, 7.787], [9.094, 11.343, 7.199], [3.133, 11.133, 10.799], [9.523, 11.908, 11.526], [5.888, 2.267, 6.388], [3.623, 6.38, 1.03], [2.097, 1.441, 12.555], [6.614, 3.241, 3.02], [5.781, 2.784, 10.599], [9.382, 3.338, 12.978], [3.43, 12.962, 0.204], [5.586, 9.964, 2.476], [5.879, 13.12, 0.673], [0.053, 13.96, 12.718], [11.065, 12.774, 0.671], [12.584, 3.872, 5.069], [11.806, 12.437, 5.265], [11.222, 7.32, 8.046], [7.062, 3.227, 13.803], [5.966, 10.301, 9.465], [12.843, 11.992, 10.189], [13.356, 3.044, 13.932], [1.71, 8.016, 12.733], [3.924, 7.724, 8.258], [1.368, 8.889, 6.617], [2.651, 4.68, 3.998], [10.493, 4.778, 0.673], [7.954, 6.455, 12.726], [1.355, 9.499, 1.483], [10.555, 8.381, 11.454], [9.227, 4.44, 5.173], [11.925, 9.454, 1.403], [14.016, 8.442, 3.808], [5.367, 6.862, 3.68], [0.907, 5.171, 8.306], [4.539, 5.269, 8.313], [7.06, 9.398, 5.564], [4.438, 11.881, 3.601], [11.928, 4.072, 9.745], [9.163, 5.869, 8.435], [3.849, 5.819, 10.66], [5.859, 14.021, 8.472], [0.936, 2.436, 2.47], [11.699, 1.738, 2.441]], "S": [[0.026, 7.256, 5.742], [12.084, 10.715, 6.788], [9.595, 6.784, 0.266], [4.032, 11.222, 8.674], [11.902, 9.121, 3.702], [4.819, 4.931, 4.784], [2.784, 4.083, 7.614], [1.483, 9.667, 10.064], [8.268, 8.312, 11.498], [1.147, 3.447, 12.685], [7.814, 1.995, 1.491], [12.393, 1.418, 12.654], [10.383, 3.978, 8.04], [10.896, 13.124, 10.13], [3.226, 7.445, 2.995], [6.494, 1.542, 12.377], [7.354, 1.907, 4.694], [5.754, 13.503, 2.861], [2.287, 2.424, 4.339], [12.674, 13.88, 6.858], [1.073, 10.198, 4.813], [10.238, 10.934, 1.692], [0.223, 9.366, 11.651], [11.183, 2.096, 4.624], [5.859, 6.302, 1.524], [13.652, 0.595, 2.738], [6.092, 8.224, 8.457], [4.252, 3.922, 11.847], [11.131, 5.621, 4.734], [9.286, 13.243, 13.35], [3.001, 1.105, 0.596], [8.106, 5.98, 6.436], [10.949, 10.392, 12.411], [7.585, 10.202, 3.516], [3.079, 4.316, 1.774], [6.287, 10.905, 0.576], [1.634, 5.903, 10.358], [9.036, 4.923, 11.439], [9.216, 9.259, 6.246], [13.528, 4.202, 3.034], [12.294, 4.93, 13.269], [2.678, 12.143, 2.175], [3.496, 8.2, 6.094], [4.855, 9.792, 11.41], [0.497, 7.555, 0.551], [8.086, 5.033, 3.292], [4.797, 0.251, 6.489], [0.294, 13.676, 10.484], [9.562, 12.668, 5.422], [12.423, 6.302, 9.714], [6.824, 11.397, 6.681], [4.404, 1.186, 9.794], [10.337, 13.967, 2.461], [2.819, 9.716, 13.776], [7.411, 1.58, 7.927], [13.821, 3.245, 8.752], [10.785, 9.152, 9.347], [13.63, 10.94, 1.132]]}}, "run_times": ["melt and quench on a learned NEP in LAMMPS, and an anneal on PET-MAD-S 1.6, 6 runs (98 to 102 atoms): 712 to 771 s each on 4 vCPUs (Intel Xeon).", "r²SCAN+rVV10 relaxation in VASP, 6 runs (98 to 102 atoms): 268 to 2,216 s each on 16 vCPUs (AMD EPYC, Intel Xeon).", "r²SCAN response to a field in VASP, 4 runs (98 to 102 atoms): 831 to 2,073 s each on 16 vCPUs (AMD EPYC, Intel Xeon).", "r²SCAN+rVV10 force constants in VASP, 4 runs (98 to 102 atoms): 434 to 778 s each on 16 vCPUs (AMD EPYC, Intel Xeon).", "r²SCAN+rVV10 elastic constants in VASP, 6 runs (98 to 102 atoms): 544 to 1,038 s each on 16 vCPUs (AMD EPYC, Intel Xeon).", "HSE06 levels in VASP, 4 runs (98 to 102 atoms): 162 to 188 s each on 16 vCPUs (AMD EPYC, Intel Xeon).", "r²SCAN optical spectrum in VASP, 4 runs (98 to 102 atoms): 381 to 588 s each on 16 vCPUs (AMD EPYC, Intel Xeon)."]}